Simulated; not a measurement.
{"formula": "Li8Co5Fe3O16", "space_group": "P2/m", "property": "relaxed structure and formation energy", "method": {"name": "r²SCAN+U (U = 2.3 eV on Co and 2.5 eV on Fe)", "program": "dft", "known_error": "On oxides and halides with a U in our tests, it missed measured formation enthalpies by 0.03 eV per atom and volumes by 1% on average. Its competing phases and elements may have used any of our builds. Put on one zero, their energies agreed within 0.13 meV per atom in nine of ten, but about one magnetic run in fifty ended in another state."}, "notes": ["A learned potential took the relaxation's first steps, and DFT finished it. No distortion of lower symmetry was looked for, except any that an order of spins or orbitals brings, so the crystal may be unstable against one.", "The hull is built from a list of measured and predicted phases of these elements, in the same method. Most of those were relaxed by a learned potential and then loosely by DFT, which in a few left the potential's cell as it was.", "The energies of the metals with a U, and of O₂, F₂ and Cl₂, each have a shift that is fitted to measured formation enthalpies.", "A label such as Li1 counts that element's sites, in the structure's order.", "The formation energy is relative to bcc Li, Co's fitted energy, Fe's fitted energy and O₂'s fitted energy.", "Our list of phases has no other structure of this formula, so none was compared.", "The relaxed crystal is itself among the listed phases, one from the Materials Project.", "Its gap is called direct or indirect in the zone of the magnetic cell, which is twice as large as the crystal's primitive cell and folds its bands.", "In our tests on oxides, the gap in r²SCAN with a U missed measured ones by 0.5 eV on average, and was about as often too wide as too narrow.", "r²SCAN+U can choose the wrong magnetic order, or give one to a crystal that really has none."], "values": {"formation_energy_eV_per_atom": -1.772, "energy_above_hull_meV_per_atom": 20, "band_gap_eV": 1.69, "gap_is_direct": true, "least_direct_gap_eV": 1.69, "density_g_per_cm3": 4.78, "volume_Å3_per_atom": 8.4, "magnetic_order": "antiferromagnetic", "kind_of_order_is_decided_in_this_method": true, "net_moment_μB_per_formula_unit": 0.0, "dimensions_of_bonding": 3, "is_polar": false, "nearest_neighbours_Å": {"Co–O": 1.91, "Fe–O": 2.01, "Li–O": 2.04}, "neighbours": {"Li1, Li2, Li3, Li4 and Li5": "6 O at 2.04 to 2.16 Å [LiO₆ octahedron, angles 83 to 97°]", "Co1, Co2 and Co3": "6 O at 1.91 to 1.95 Å [CoO₆ octahedron, angles 84 to 96°]", "Fe1 and Fe2": "6 O at 2.01 to 2.05 Å [FeO₆ octahedron, angles 85 to 95°]", "O1, O3, O6 and O8": "3 Co at 1.91 to 1.93 Å and 3 Li at 2.11 to 2.15 Å", "O2 and O7": "3 Fe at 2.02 to 2.05 Å and 3 Li at 2.08 to 2.11 Å", "O4": "2 Co at 1.94 Å, 1 Fe at 2.01 Å and 3 Li (1 at 2.04 and 2 at 2.15 Å)", "O5": "1 Co at 1.95 Å, 2 Fe at 2.01 Å and 3 Li (2 at 2.07 and 1 at 2.16 Å)"}, "shortest_distances_of_other_pairs_Å": {"Co–Co": 2.81, "Li–Li": 2.81, "Li–Co": 2.83, "Fe–Fe": 2.86, "Co–Fe": 2.87, "Li–Fe": 2.88}, "lowest_mixture_of_other_formulas": [{"formula": "LiCoO2", "space_group": "R-3m", "share_of_atoms": 0.625, "formation_energy_eV_per_atom": -1.699, "structure_is_from": "the Materials Project"}, {"formula": "LiFeO2", "space_group": "I4_1/amd", "share_of_atoms": 0.375, "formation_energy_eV_per_atom": -1.949, "structure_is_from": "the Materials Project"}], "energy_above_that_mixture_meV_per_atom": 20}, "structure": {"cell": {"a": 5.028, "b": 2.861, "c": 18.746, "beta": 94.81}, "sites": [["Li", "1a", 0, 0, 0], ["Li", "1g", 0.5, 0, 0.5], ["Li", "2m", 0.2524, 0, 0.755], ["Li", "2n", 0.1255, 0.5, 0.8779], ["Li", "2n", 0.3745, 0.5, 0.6286], ["Co", "1e", 0.5, 0.5, 0], ["Co", "2m", 0.3748, 0, 0.1217], ["Co", "2n", 0.2522, 0.5, 0.2437], ["Fe", "1f", 0, 0.5, 0.5], ["Fe", "2m", 0.1286, 0, 0.3691], ["O", "2m", 0.0955, 0, 0.1854], ["O", "2m", 0.1737, 0, 0.564], ["O", "2m", 0.3436, 0, 0.9414], ["O", "2m", 0.418, 0, 0.3016], ["O", "2n", 0.0409, 0.5, 0.6944], ["O", "2n", 0.2182, 0.5, 0.0632], ["O", "2n", 0.3011, 0.5, 0.4335], ["O", "2n", 0.4698, 0.5, 0.82]], "relaxed_in": "r²SCAN+U (U = 2.3 eV on Co and 2.5 eV on Fe)", "before_relaxation": {"source": "a calculated one from the Materials Project", "space_group": "P2/m", "cell": {"a": 5.087, "b": 2.896, "c": 18.95, "beta": 94.61}, "sites": [["Li", "1a", 0, 0, 0], ["Li", "1g", 0.5, 0, 0.5], ["Li", "2m", 0.2493, 0, 0.753], ["Li", "2n", 0.1247, 0.5, 0.8779], ["Li", "2n", 0.375, 0.5, 0.6278], ["Co", "1e", 0.5, 0.5, 0], ["Co", "2m", 0.3759, 0, 0.1222], ["Co", "2n", 0.2541, 0.5, 0.2445], ["Fe", "1f", 0, 0.5, 0.5], ["Fe", "2m", 0.1294, 0, 0.3694], ["O", "2m", 0.0978, 0, 0.1863], ["O", "2m", 0.1726, 0, 0.5635], ["O", "2m", 0.3434, 0, 0.9416], ["O", "2m", 0.4194, 0, 0.3022], ["O", "2n", 0.04, 0.5, 0.6934], ["O", "2n", 0.2193, 0.5, 0.0638], ["O", "2n", 0.3002, 0.5, 0.4334], ["O", "2n", 0.4691, 0.5, 0.8196]]}}, "notes_on_the_results": {"notes": ["Through its 6 O, each Li shares edges with 6 Li, 0 to 6 Co and 0 to 6 Fe, and corners with 0 to 6 Co and 0 to 6 Fe. Through their 6 O, Co1 and Co2 each share edges with 6 Li and 6 Co, and corners with 6 Li. Through its 6 O, Co3 shares edges with 6 Li, 4 Co and 2 Fe, and corners with 6 Li. Through its 6 O, Fe1 shares edges with 6 Li and 6 Fe, and corners with 6 Li. Through its 6 O, Fe2 shares edges with 6 Li, 2 Co and 4 Fe, and corners with 6 Li.", "Occupations of the d shells' natural orbitals, out of 1 for each spin, with U = 2.3 eV on Co and 2.5 eV on Fe: Co1, 1.00 × 2, 0.99, 0.33 × 2 in both spins; Co2, 1.00, 0.99 × 2, 0.33 × 2 in both spins; Co3, majority 0.99 × 3, 0.34, 0.33 and minority 1.00 × 2, 0.99, 0.33, 0.32; Fe1, majority 1.00 × 3, 0.99 × 2 and minority 0.28, 0.27, 0.09 × 3. Other sites are left out.", "In r²SCAN+U, the closest state found with a higher spin on some of its Co lies 672 meV per such Co above the ground state. The balance between spin states depends strongly on the U, so the real crystal may be in another.", "Its competing phases had fewer starts in their searches, so one with Co may have a lower state too, which would raise the energy above the hull."]}, "run_times": {"relaxation_and_ground_state": ["The learned potential PET-OMat, first guess at the structure, which DFT may not use (32 atoms): 26 s on 4 vCPUs (AMD EPYC).", "r²SCAN+U single point, 11 runs: from 42 s to 3.4 min (both of those: 32 atoms, 32 k-points, spin-polarised) on 4 vCPUs, summing to 17 min.", "r²SCAN+U single point, 24 runs (spin-polarised): from 7 s (32 atoms, 32 k-points, light settings) to 81 s (64 atoms, 70 k-points) on 16 vCPUs, summing to 10 min.", "r²SCAN+U single point (32 atoms, 140 k-points, spin-polarised): 5 s on one H100 GPU.", "r²SCAN+U search for the lowest filling of the orbitals, 4 runs (32 atoms, 15 k-points, spin-polarised, light settings): 6.0 to 67 min each on 4 vCPUs, summing to 2.0 h.", "r²SCAN+U search for the lowest filling of the orbitals (32 atoms, 15 k-points, spin-polarised, light settings): 1.7 min on one H100 GPU.", "r²SCAN+U search for the lowest filling of the orbitals (64 atoms, 10 k-points, spin-polarised, light settings): 4.8 min on 16 vCPUs (AMD EPYC).", "r²SCAN+U relaxation, 2 runs (32 atoms, 32 k-points, spin-polarised): 20 s (6 steps) and 37 s (9 steps) on 16 vCPUs (AMD EPYC).", "r²SCAN+U relaxation, 2 runs (32 atoms): 25 s (32 k-points, 7 steps) and 91 s (154 k-points, 3 steps) on 4 vCPUs.", "r²SCAN+U single point, 2 runs (32 atoms, 32 k-points, light settings): 37 s to 1.7 min each on 4 vCPUs.", "r²SCAN+U relaxation (32 atoms, 80 k-points, spin-polarised, 6 steps): 6.0 min on 4 vCPUs (Intel Xeon).", "r²SCAN+U relaxation, 4 runs (spin-polarised): from 14 s (32 atoms, 32 k-points, 2 steps) to 2.7 min (32 atoms, 32 k-points, 7 steps) on 16 vCPUs (Intel Xeon), summing to 5.6 min.", "r²SCAN+U single point, 33 runs (spin-polarised): from 9 s (32 atoms, 50 k-points, light settings) to 3.2 min (64 atoms, 60 k-points, light settings) on 16 vCPUs (Intel Xeon), summing to 38 min.", "r²SCAN+U single point, 2 runs (32 atoms, 32 k-points, spin-polarised): 70 to 92 s each on 4 vCPUs (Intel Xeon).", "r²SCAN+U single point with band energies, 2 runs (64 atoms, 70 k-points, spin-polarised): 3.3 min (bands at 56 k-points) and 3.4 min (bands at 21 k-points) on 16 vCPUs (Intel Xeon).", "Together these used 28 vCPU-hours and 1.8 min of an H100."]}}